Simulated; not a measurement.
{"formula": "C6H8N4O6S2", "space_group": "C2/c", "property": "relaxed structure and formation energy", "method": {"name": "r²SCAN+rVV10", "program": "dft", "known_error": "On molecular and organic crystals with hydrogen in our tests, none with a Hubbard U, it put 14 formation energies 0.1 eV per atom below their measured enthalpies, and made volumes 5% too small, on average. Its competing phases and elements may have used any of our builds. Put on one zero, their energies agreed within 0.13 meV per atom in nine of ten, but about one magnetic run in fifty ended in another state."}, "notes": ["The hull is built from a list of measured and predicted phases of these elements, in the same method. Most of those were relaxed by a learned potential and then loosely by DFT, which in a few left the potential's cell as it was.", "The formation energy leaves out zero-point energy, which matters with so much hydrogen, and in our tests those of compounds rich in N–H bonds lay 0.06 to 0.19 eV per atom below their measured enthalpies.", "The cohesive energy is relative to free atoms, and not to free molecules.", "An organic compound can lie far above the hull and still keep, since its bonds change only over high barriers.", "The groups are judged by their atoms' distances, and leave out bonds to metals.", "A label such as C1 counts that element's sites, in the structure's order.", "The formation energy is relative to graphite, H₂ molecules, O₂ molecules, N₂ molecules and orthorhombic S₈.", "Our list of phases has no other structure of this formula, so none was compared.", "In a crystal of molecules, the gap in r²SCAN+rVV10 was typically 35 to 45% narrower than by G₀W₀ in our tests."], "structure": {"cell": {"a": 7.566, "b": 10.274, "c": 13.113, "beta": 98.82}, "sites": [["C", "8f", 0.0189, 0.062, 0.4782], ["C", "8f", 0.0185, 0.1855, 0.9862], ["C", "8f", 0.0997, 0.0833, 0.3909], ["H", "8f", 0.0309, 0.3736, 0.4506], ["H", "8f", 0.0798, 0.216, 0.9209], ["H", "8f", 0.1505, 0.0163, 0.3388], ["H", "8f", 0.1632, 0.2642, 0.323], ["O", "8f", 0.0508, 0.4631, 0.9058], ["O", "8f", 0.2059, 0.3278, 0.7939], ["O", "8f", 0.217, 0.4336, 0.2819], ["N", "8f", 0.0373, 0.2731, 0.4508], ["N", "8f", 0.108, 0.2113, 0.3767], ["S", "8f", 0.1184, 0.4512, 0.8072]], "relaxed_in": "r²SCAN+rVV10", "before_relaxation": {"source": "a measured one from the Crystallography Open Database", "space_group": "C2/c", "cell": {"a": 7.885, "b": 10.366, "c": 13.063, "beta": 98.27}, "sites": [["C", "8f", 0.018, 0.063, 0.4785], ["C", "8f", 0.0199, 0.1834, 0.9856], ["C", "8f", 0.0977, 0.0858, 0.3925], ["H", "8f", 0.027, 0.348, 0.458], ["H", "8f", 0.07, 0.209, 0.929], ["H", "8f", 0.147, 0.026, 0.347], ["H", "8f", 0.155, 0.254, 0.333], ["O", "8f", 0.0541, 0.4646, 0.9048], ["O", "8f", 0.1987, 0.3324, 0.7896], ["O", "8f", 0.206, 0.4323, 0.2775], ["N", "8f", 0.0338, 0.2713, 0.4529], ["N", "8f", 0.1053, 0.2127, 0.379], ["S", "8f", 0.1144, 0.4533, 0.8047]]}}, "values": {"formation_energy_eV_per_atom": -0.482, "energy_above_hull_meV_per_atom": 217, "cohesive_energy_eV_per_atom": 4.61, "band_gap_eV": 3.96, "gap_is_direct": false, "least_direct_gap_eV": 3.98, "density_g_per_cm3": 1.95, "volume_Å3_per_atom": 9.69, "magnetic_order": "none", "covalent_groups_of_non_metals_per_formula_unit": {"C6H8N4": 1, "S2O6": 1}, "dimensions_of_bonding": 0, "is_polar": false, "nearest_neighbours_Å": {"H–N": 1.03, "C–H": 1.08, "C–C": 1.4, "O–S": 1.45}, "neighbours": {"C1": "3 C (2 at 1.40 and 1 at 1.44 Å)", "C2 and C3": "1 H at 1.08 Å, 1 N at 1.33 Å and 1 C at 1.40 Å (N–C–C 108°)", "H1 and H4": "1 N at 1.03 Å, facing 1 O at 1.79 to 1.88 Å (N–H···O 144 to 158°)", "H2 and H3": "1 C at 1.08 Å", "O1, O2 and O3": "1 S at 1.45 to 1.47 Å", "N1 and N2": "1 H at 1.03 Å, 1 C at 1.33 Å and 1 N at 1.34 Å (C–N–N 109 to 110°)", "S": "3 O (1 at 1.45, 1 at 1.46 and 1 at 1.47 Å) and 1 S at 2.15 Å"}, "lowest_mixture_of_other_formulas": [{"formula": "C3H3O3N3", "space_group": "C2/c", "share_of_atoms": 0.462, "formation_energy_eV_per_atom": -0.711, "structure_is_from": "the Materials Project"}, {"formula": "NH4HCO3", "space_group": "Pccn", "share_of_atoms": 0.385, "formation_energy_eV_per_atom": -0.965, "structure_is_from": "the Materials Project"}, {"formula": "C", "share_of_atoms": 0.077}, {"formula": "S", "share_of_atoms": 0.077}], "energy_above_that_mixture_meV_per_atom": 217}, "measured": ["Measured at an unlisted temperature: a = 7.885 Å, b = 10.366 Å, c = 13.063 Å and β = 98.27° (Boldog et al., Crystal Growth & Design, 2009; COD 4509514). The relaxed volume is 4.7% smaller. In the measured cell, the relaxed fractional coordinates put every atom but H within 0.10 Å of its measured place, and every H within 0.29 Å. A measured place of H is often rough, above all where it was found with X-rays, which hardly see H and put it too near the atom that it is bonded to.", "Measured: volume 10.16 Å³/atom (293 K, diffraction)."], "notes_on_the_results": {"notes": ["DFT reaches this structure both by itself and after a learned potential has taken the relaxation's first steps. No distortion of lower symmetry was looked for, except any that an order of spins or orbitals brings, so the crystal may be unstable against one.", "The strongest bonds, judged by their lengths, form separate C₆H₈N₄ and S₂O₆ groups, and the shortest contact between those is H–O at 1.79 Å. Between atoms other than H it is O–N at 2.78 Å.", "The relaxed crystal is itself among the listed phases, and the Materials Project or the COD lists a sample in its space group.", "No moments survive from a start with parallel spins.", "The band gap is indirect, from the zone-boundary point k = (0.5, 0.5, 0) to Γ. The least direct gap lies at Γ. Here k is in the reciprocal axes of the conventional cell."]}, "run_times": {"relaxation_and_ground_state": ["The learned potential PET-MAD, first guess at the structure, which DFT may not use (52 atoms): 32 s on 4 vCPUs (AMD EPYC).", "r²SCAN+rVV10 single point, 2 runs (52 atoms, 18 k-points, spin-polarised): 10 to 11 s each on 16 vCPUs.", "r²SCAN+rVV10 relaxation, 4 runs (52 atoms): from 16 s (12 k-points, 9 steps) to 29 s (18 k-points, 13 steps) on 16 vCPUs, summing to 83 s.", "r²SCAN+rVV10 single point with band energies, 2 runs (52 atoms, 18 k-points): 15 s (bands at 44 k-points) and 19 s (bands at 49 k-points) on 16 vCPUs (AMD EPYC).", "Together these used 39 vCPU-minutes."]}}